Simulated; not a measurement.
{"formula": "GaN", "space_group": "P6_3mc", "property": "piezoelectric response", "method": {"name": "r²SCAN, from the Berry phases and stresses of strained cells, the Born charges and the vibrations at Γ, at 0 K", "program": "dft", "known_error": "In our tests of r²SCAN on three crystals like wurtzite, d₃₃ was 2 to 20% from the measured one, and a soft crystal's coefficients, or those whose electrons' and atoms' parts largely cancel, can be much further off."}, "notes": ["The coefficients are the independent ones of one domain, in Voigt's notation, with x along a and y in the plane of a and b. e is for a held strain, and d for a free crystal.", "The remaining notes are on the crystal's structure and ground state.", "The gap in r²SCAN is typically 20 to 30% too narrow, by our tests."], "structure": {"cell": {"a": 3.183, "c": 5.183}, "sites": [["Ga", "2b", "1/3", "2/3", 0], ["N", "2b", "1/3", "2/3", 0.3769]], "relaxed_in": "r²SCAN", "starting_structure": "a calculated one from the Materials Project"}, "values": {"largest_longitudinal_e_C_per_m2": 0.75, "largest_longitudinal_d_pC_per_N": 2.5, "largest_shear_d_pC_per_N": 3.6, "size_of_hydrostatic_d_pC_per_N": 0.1, "largest_longitudinal_g_mV_m_per_N": 25.9, "largest_thickness_coupling_k2_percent": 1.5, "largest_shear_thickness_coupling_k2_percent": 1.9, "largest_clamped_film_e31f_C_per_m2": 0.6, "largest_harvesting_figure_GPa": 3.7, "e_C_per_m2": {"e15": -0.29, "e31": -0.42, "e33": 0.75}, "d_pC_per_N": {"d15": -3.0, "d31": -1.3, "d33": 2.5}, "elastic_constants_GPa": {"C11": 364, "C12": 133, "C13": 95.5, "C33": 401, "C44": 98.0}}, "measured": ["The measured piezoelectric coefficient d₃₃ is 3.1 pC/N (quoted by Sivadasan et al., arXiv:1605.03340, 2016).", "Measured: C11 373 GPa (wurtzite, 300 K).", "Measured: C11 359.4 GPa (wurtzite, single crystal, 303 K, resonant ultrasound spectroscopy with laser-Doppler interferometry).", "Measured: C11 390 GPa (single crystal, 300 K).", "Measured: C12 141 GPa (wurtzite, 300 K).", "Measured: C12 145 GPa (wurtzite, single crystal, bulk).", "Measured: C12 145 GPa (single crystal, 300 K).", "Measured: C13 92 GPa (wurtzite, single crystal, 303 K, resonant ultrasound spectroscopy with laser-Doppler interferometry).", "Measured: C13 106 GPa (wurtzite).", "Measured: C13 106 GPa (wurtzite, single crystal, bulk).", "Measured: C33 398 GPa (wurtzite).", "Measured: C33 398 GPa (wurtzite, single crystal, bulk).", "Measured: C33 387 GPa (wurtzite, 300 K).", "Measured: C44 98 GPa (wurtzite, single crystal, 303 K, resonant ultrasound spectroscopy with laser-Doppler interferometry).", "Measured: C44 105 GPa (298 K).", "Measured: C44 105 GPa (wurtzite, single crystal, bulk).", "Measured: piezoelectric coefficient d15 3.1 pC/N.", "Measured: piezoelectric coefficient d31 -1.9 pC/N (298 K).", "Measured: piezoelectric coefficient d33 3.7 pC/N (converse effect, printed in pm/V).", "Measured: piezoelectric coefficient d33 3.7 pC/N (wurtzite).", "Measured: piezoelectric coefficient e15 -0.3 C/m² (electromechanical coefficients).", "Measured: piezoelectric coefficient e31 -0.36 C/m² (electromechanical coefficients).", "Measured: piezoelectric coefficient e31 -0.33 C/m² (wurtzite).", "Measured: piezoelectric coefficient e33 1 C/m² (electromechanical coefficients).", "Measured: piezoelectric coefficient e33 1.12 C/m² (wurtzite).", "Measured: piezoelectric coefficient e33 0.65 C/m² (wurtzite)."], "ground_state": {"method": "r²SCAN", "program": "dft", "energy_above_hull_meV_per_atom": 0, "magnetic_order": "none"}, "notes_on_the_results": {"notes": ["The longitudinal e is largest in size along c, at +0.75 C/m². Of that, −0.87 comes from the electrons with the atoms held, and +1.62 from the atoms' shifts, which follow the vibration at 530 cm⁻¹ (83% N and 17% Ga, by kinetic energy).", "A plate's most nearly longitudinal thickness vibration has a coupling k² of up to 1.5%, with the plate's normal along c. Along it, the static permittivity with the cell held is 10.6, and the stiffness against stretching is 401 GPa. A shear thickness vibration's k² is up to 1.9%, with the normal along any direction 33° from c.", "In a film that its substrate holds in the plane, the transverse coefficient e₃₁,f, which is the charge on its faces for a stretch in the plane, is up to 0.60 C/m² in size, with the film's normal along c. The harvesting figure e₃₁,f²/ε is up to 3.7 GPa, with the normal along c, where the film's relative permittivity is 10.7.", "In size, the largest longitudinal d is 2.5 pC/N, along c. The largest voltage coefficient g of a plate with electrodes on its faces, which is d over the free crystal's permittivity, both along its normal, is 25.9 mV m/N, along c. The largest shear coefficient of any cut is 3.6 pC/N in size, with the field along any direction 31° from c, and the shear in a plane that contains the field. The hydrostatic coefficient, which is the polarisation that an equal pressure on all sides gives, is 0.1 pC/N in size. For a field along the polar axis, in whichever sense gives the larger result, the least of the three principal strain coefficients is −1.3 pC/N."]}, "run_times": {"this_property": ["r²SCAN DFPT Γ-point phonons, permittivity and Born charges with their ground state (4 atoms, 486 k-points, 600-point k-mesh for the field's response in a reduced basis): 75 s on 4 vCPUs (Intel Xeon).", "r²SCAN single point with Berry-phase polarisation, 5 runs (4 atoms, 320 k-points): 4 to 12 s each on 4 vCPUs (Intel Xeon), summing to 39 s.", "Together these used 7.6 vCPU-minutes."]}}